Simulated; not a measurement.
{"formula": "Cu5Sb", "space_group": "Cmmm", "property": "electric field gradients and quadrupole couplings", "method": {"name": "r²SCAN", "program": "dft", "known_error": "In our tests on 74 crystals, 83 quadrupole couplings of various elements lay typically 10% from the measured ones, and within 25% four times in five, though small ones can be far off."}, "notes": ["The gradients are for atoms at rest. Vzz is the tensor's principal value of largest size. A coupling is the size of eQVzz/h, for the isotope's tabulated quadrupole moment Q (Stone, IAEA, INDC(NDS)-0833, 2021). A site's number counts its element's sites in the structure's order.", "Spin–orbit coupling is left out, which can move the gradients at and beside Sb. In our tests it moved some heavy elements' by next to nothing, and Bi's in Bi₂Se₃ by over half."], "caution": "Some of these results are doubtful; see the notes after them.", "values": {"sites": {"Cu1": {"Vzz_1e21_V_per_m2": -2.14, "asymmetry": 0.14, "Vzz_axis": "along b", "isotope": "63Cu", "quadrupole_coupling_size_MHz": 11.4, "highest_NQR_line_MHz": 5.7}, "Cu2": {"Vzz_1e21_V_per_m2": -1.63, "asymmetry": 0.4, "Vzz_axis": "along a", "isotope": "63Cu", "quadrupole_coupling_size_MHz": 8.69, "highest_NQR_line_MHz": 4.46}, "Cu3": {"Vzz_1e21_V_per_m2": -1.95, "asymmetry": 0.12, "Vzz_axis": "along c", "isotope": "63Cu", "quadrupole_coupling_size_MHz": 10.4, "highest_NQR_line_MHz": 5.2}, "Sb": {"Vzz_1e21_V_per_m2": 4.73, "asymmetry": 0.22, "isotope": "121Sb", "quadrupole_coupling_size_MHz": 62.1, "highest_NQR_line_MHz": 18.5}}}, "structure": {"cell": {"a": 3.795, "b": 11.166, "c": 3.782}, "sites": [["Cu", "2a", 0, 0, 0], ["Cu", "4i", 0, 0.3238, 0], ["Cu", "4j", 0, 0.1726, 0.5], ["Sb", "2c", 0.5, 0, 0.5]], "relaxed_in": "r²SCAN", "starting_structure": "a calculated one from the Alexandria database"}, "ground_state": {"method": "r²SCAN", "program": "dft", "energy_above_hull_meV_per_atom": 83, "magnetic_order": "none"}, "notes_on_the_results": {"notes": ["By Löwdin's projections, Cu1's d orbitals hold 9.78 electrons, and dxy + dx²−y² − (dxz + dyz)/2 − dz² is −0.05, with z along the axis of Vzz; Cu2's d orbitals hold 9.79 electrons, and dxy + dx²−y² − (dxz + dyz)/2 − dz² is −0.02, with z along the axis of Vzz; Cu3's d orbitals hold 9.79 electrons, and dxy + dx²−y² − (dxz + dyz)/2 − dz² is −0.02, with z along the axis of Vzz. These counts move charge from anions to cations, so they compare only between sites with like neighbours, and to about 0.03 electron. A positive imbalance makes Vzz more positive, but uneven p orbitals, which aren't counted, often outweigh it.", "At Sb, a coarser mesh of k-points may change the gradient by up to a quarter, or by 0.04 × 10²¹ V/m² where it is small."]}, "run_times": {"this_property": ["r²SCAN single point with electric field gradients (6 atoms, 4,992 k-points): 26 s on 16 vCPUs (AMD EPYC).", "r²SCAN single point with electric field gradients (6 atoms, 2,304 k-points): 39 s on 4 vCPUs (AMD EPYC).", "r²SCAN single point (6 atoms, 1,200 k-points): 29 s on 4 vCPUs (AMD EPYC).", "Together these used 11 vCPU-minutes."]}}